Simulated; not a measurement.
{"formula": "Ti2VNi", "space_group": "P4/mmm", "property": "orbital make-up of the electronic states", "method": {"name": "r²SCAN, with Löwdin's projections of the states", "program": "our DFT code", "known_error": "In our tests on 61 crystals, our DFT code and VASP agreed within 0.05 eV on a centre and 1 point on a share nine times in ten, but another choice of orbitals often changes a share by 10 to 60% of itself, and typically moves a centre by 0.1 eV, or by 0.3 for an early metal's d and 0.7 for a metal's p."}, "notes": ["Our DFT code projects the states on free atoms' orbitals, made orthogonal by Löwdin's method, and our own script averages over energy, so counts and shares are approximate.", "A shell's centre is the mean energy of the middle 80% of its filled states, over all its element's atoms, and its marks are the means around their 10% and 90% points. Its count includes its share of the bonds, so a formally empty shell has one too.", "Energies are from the Fermi level, and states are counted down to −12 eV, or −17 for Ti 3d and V 3d. A shell may have gaps between its marks, so its centre is a mean and needn't be a level. Weight in a distant band can pull a mark far out, and the centre too.", "Densities of states are of both spins, and are converged to about 5%, except beside narrow peaks and in dips. Those at the Fermi level are averaged over about 0.1 eV, so beside a steep edge they take in its tail.", "The rest of the states lies in shells that aren't named, such as most elements' outer s, or in no orbital, as between the atoms. Most metals' empty p shells aren't projected on, so their neighbours' counts and shares take in part of that weight.", "The remaining notes are on the crystal's structure and ground state.", "A non-collinear magnetic order, of which none was calculated, may be lower.", "r²SCAN can give a metal moments that are too large, or that the real one lacks, and can choose the wrong order."], "structure": {"cell": {"a": 3.058, "c": 6.151}, "sites": [["Ti", "2g", 0, 0, 0.2599], ["V", "1c", 0.5, 0.5, 0], ["Ni", "1d", 0.5, 0.5, 0.5]], "relaxed_in": "r²SCAN", "starting_structure": "a calculated one from the Alexandria database"}, "values": {"filled_shells": {"Ti 3d": {"electrons_per_atom": 3.0, "centre_eV": -1.83, "lower_mark_eV": -3.6, "upper_mark_eV": -0.3}, "V 3d": {"electrons_per_atom": 4.0, "centre_eV": -1.59, "lower_mark_eV": -3.0, "upper_mark_eV": -0.5}, "Ni 3d": {"electrons_per_atom": 8.8, "centre_eV": -2.56, "lower_mark_eV": -3.4, "upper_mark_eV": -1.3}}, "states_at_the_fermi_level_per_eV_per_atom": 1.02, "mean_states_per_eV_per_atom_in_ranges_from_the_fermi_level": {"−1.5 to 0 eV": 1.09, "−0.3 to 0 eV": 1.12, "0 to 0.3 eV": 1.2, "0 to 1.5 eV": 1.11}, "shares_at_the_fermi_level_percent": {"Ti 3d": 51, "V 3d": 22, "Ni 3d": 13, "the rest": 13}, "states_at_the_fermi_level_per_eV_per_atom_of_its_element": {"Ti 3d": 1.05, "V 3d": 0.9, "Ni 3d": 0.53}}, "ground_state": {"method": "r²SCAN", "program": "our DFT code", "energy_above_hull_meV_per_atom": 13, "magnetic_order": "antiferromagnetic"}, "notes_on_the_results": {"notes": ["Within 1.5 eV of the Fermi level the density of states, per eV and atom and averaged over about 0.1 eV, is highest (2.08) at the lower end of that range. Within 1.5 eV of the Fermi level it is lowest (0.46) at −0.55 eV."]}, "run_times": {"this_property": ["Our DFT code, r²SCAN single point with density of states (8 atoms, 384 k-points, 2,475-point k-mesh for the density of states, spin-polarised): 19 s on 16 vCPUs (AMD EPYC)."]}}